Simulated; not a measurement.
{"formula": "NbCo4Cu", "space_group": "F-43m", "property": "optical response and colour of a metal", "method": {"name": "r²SCAN", "program": "dft", "known_error": "In our tests on 21 metals, its reflectance near 633 nm missed the measured one by 4 percentage points in the median, but by 19 to 28 in copper, TiN and AuAl₂, and in an earlier test by 38 in VN."}, "notes": ["The spectrum is that of independent particles, without local fields or spin–orbit coupling. The free electrons' damping isn't calculated, but taken as 0.1 eV. The transitions between bands are smeared by 0.1 eV, and their lifetimes, which would smooth peaks and dips, are left out.", "A reflectance is a flat surface's at normal incidence, and the colour is that of its mirror reflection in daylight. They and ε are means over polarisations. The film is free-standing and has that mean ε, and the sunlight is AM1.5G. The sphere is far smaller than the wavelength, and a value for a range is a mean over photon energy. The dip is the lowest clear local minimum from 390 to 750 nm, and its place is only rough.", "These are the figures of the magnetic order that is given, and can change much with that order. The plasma energy and colour can be far off if the moments are false.", "The lowest plasmon is taken as the first energy at which ε₁ rises through zero with an ε₂ under 2, or under 5 if that zero is sharp. The strongest peak of energy loss can lie far higher. Over 8 eV ε₁ often grazes zero, so the plasmon can be many eV wide, and another zero could have counted. Its energy hasn't been tested against measurement.", "The remaining notes are on the crystal's structure and ground state.", "r²SCAN puts the magnetic metals Cr, Fe and Co too low in energy beside many of their compounds, so one that has been made can seem unstable, most of all where that element is among its competing phases.", "r²SCAN can give a metal moments that are too large, or that the real one lacks, and can choose the wrong order."], "structure": {"cell": {"a": 6.632}, "sites": [["Nb", "4a", 0, 0, 0], ["Co", "16e", 0.625, 0.625, 0.625], ["Cu", "4c", 0.25, 0.25, 0.25]], "relaxed_in": "r²SCAN", "starting_structure": "a calculated one from the Alexandria database"}, "values": {"unscreened_plasma_energy_of_free_electrons_eV": 3.76, "lowest_plasmon_eV": 13.93, "interband_onset_eV": null, "reflectance_percent": {"450 nm": 56, "550 nm": 56, "633 nm": 60, "650 nm": 60}, "permittivity_at_633_nm": {"ε1": -1.8, "ε2": 27}, "dip_in_reflectance": {"wavelength_nm": 470, "reflectance_percent": 54}, "interband_ε2": {"0.5 eV": 84, "0.75 eV": 57, "1 eV": 47, "1.25 eV": 48, "1.5 eV": 36, "2 eV": 27, "3 eV": 20, "5 eV": 9.2}, "plasmonic_quality_−ε1/ε2_at_633_nm": 0.07, "colour_CIELAB": {"L*": 80, "a*": 3, "b*": 1, "C*": 3}, "sunlight_absorbed_by_an_opaque_piece_percent": 38, "daylight_through_a_10_nm_film_percent": 19, "absorption_of_a_small_sphere_in_water_um2_per_um3": {"400 to 700 nm": 11, "700 to 1350 nm": 3.7}, "mean_interband_ε2_from_800_to_2500_nm": 52}, "ground_state": {"method": "r²SCAN", "program": "dft", "energy_above_hull_meV_per_atom": 62, "magnetic_order": "ferrimagnetic"}, "notes_on_the_results": {"notes": ["The mean ε₁ first rises through zero at 0.86 eV, but with an ε₂ of 51 that is too damped to count as a plasmon. The lowest zero that is sharp, or has little loss, is the plasmon at 13.93 eV.", "The mean ε₂ of the transitions between bands is already over 1 at 0.3 eV, the lowest energy that is looked at, so no onset is given. A clear window, in which it stays under 1 just above the plasmon, is looked for only where the plasmon lies under 5 eV.", "The absorption of a small sphere of it in water has no strong, clear peak between 0.5 and 5 eV, but rises to 56 μm² per μm³ by 5 eV. The sphere's plasmon needs ε₁ near −3.5 and a small ε₂."]}, "run_times": {"this_property": ["r²SCAN single point with independent-particle optics (6 atoms, 12×12×12 k-mesh, 104 bands, k·p interpolation between the k-points, spin-polarised): 81 s on 4 vCPUs (Intel Xeon)."]}}